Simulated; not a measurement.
{"formula": "Rb3H2I3", "space_group": "P-1", "property": "orbital make-up of the electronic states", "method": {"name": "r²SCAN+rVV10, with Löwdin's projections of the states", "program": "our DFT code", "known_error": "In our tests on 61 crystals, our DFT code and VASP agreed within 0.05 eV on a centre and 1 point on a share nine times in ten, but another choice of orbitals often changes a share by 10 to 60% of itself, and typically moves a centre by 0.1 eV, or by 0.3 for an early metal's d and 0.7 for a metal's p."}, "notes": ["Our DFT code projects the states on free atoms' orbitals, made orthogonal by Löwdin's method, and our own script averages over energy, so counts and shares are approximate.", "A shell's centre is the mean energy of the middle 80% of its filled states, over all its element's atoms, and its marks are the means around their 10% and 90% points. Its count includes its share of the bonds, so a formally empty shell has one too.", "Energies are from the valence-band top, and states are counted down to −12 eV, or −17 for Rb 4p and I 5p. A shell may have gaps between its marks, so its centre is a mean and needn't be a level. Weight in a distant band can pull a mark far out, and the centre too.", "The shares of the highest filled and the lowest empty state are means over any states that are degenerate with them. Those within 0.3 eV can differ, since a flatter band nearby can outweigh that state.", "These states are calculated without spin–orbit coupling, which would split I 5p and Rb 4p.", "The remaining notes are on the crystal's structure and ground state.", "The gap in r²SCAN+rVV10 is typically 20 to 30% too narrow, by our tests.", "With spin–orbit coupling a gap in r²SCAN+rVV10 is usually too narrow, so it needn't be nearer the real one than the gap without."], "caution": "Some of these results are doubtful; see the notes after them.", "structure": {"cell": {"a": 4.608, "b": 6.563, "c": 10.254, "alpha": 103.07, "beta": 101.54, "gamma": 101.2}, "sites": [["Rb", "1a", 0, 0, 0], ["Rb", "2i", 0.1254, 0.6723, 0.3106], ["H", "2i", 0.5, 0.4507, 0.4728], ["I", "1e", 0.5, 0.5, 0], ["I", "2i", 0.2639, 0.8804, 0.6885]], "relaxed_in": "r²SCAN+rVV10", "starting_structure": "a calculated one from the Alexandria database"}, "values": {"filled_shells": {"Rb 4p": {"electrons_per_atom": 6.0, "centre_eV": -10.0, "lower_mark_eV": -10.2, "upper_mark_eV": -9.8}, "H 1s": {"electrons_per_atom": 1.0, "centre_eV": -5.72, "lower_mark_eV": -6.0, "upper_mark_eV": -5.1}, "I 5p": {"electrons_per_atom": 5.7, "centre_eV": -0.74, "lower_mark_eV": -1.3, "upper_mark_eV": -0.2}}, "shares_within_0.3_eV_of_the_valence_band_top_percent": {"I 5p": 98, "the rest": 2}, "shares_within_0.3_eV_of_the_conduction_band_bottom_percent": {"I 5p": 3, "H 1s": 2, "the rest": 95}, "shares_of_the_highest_filled_state_percent": {"I 5p": 99, "the rest": 1}, "shares_of_the_lowest_empty_state_percent": {"H 1s": 1, "I 5p": 1, "the rest": 98}}, "ground_state": {"method": "r²SCAN+rVV10", "program": "our DFT code", "energy_above_hull_meV_per_atom": 42, "magnetic_order": "none"}, "notes_on_the_results": {"notes": ["The highest energy at which Rb 4p holds most of the states is −9.69 eV, and the next band begins 3.90 eV above that.", "The rest of the states lies in shells that aren't named, such as most elements' outer s, or in no orbital, as between the atoms. At the conduction-band bottom it is so large that the named shells are a poor description. Most metals' empty p shells aren't projected on, so their neighbours' counts and shares take in part of that weight."]}, "run_times": {"this_property": ["Our DFT code, r²SCAN+rVV10 single point with density of states (8 atoms, 72 k-points, 702-point k-mesh for the density of states): 60 s on 16 vCPUs (Intel Xeon)."]}}